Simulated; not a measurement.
{"formula": "La2Rh3As", "space_group": "R-3m", "property": "electric field gradients and quadrupole couplings", "method": {"name": "r²SCAN", "program": "dft", "known_error": "In our tests on 74 crystals, 83 quadrupole couplings of various elements lay typically 10% from the measured ones, and within 25% four times in five, though small ones can be far off."}, "notes": ["The gradients are for atoms at rest. Vzz is the tensor's principal value of largest size. A coupling is the size of eQVzz/h, for the isotope's tabulated quadrupole moment Q (Stone, IAEA, INDC(NDS)-0833, 2021)."], "caution": "Some of these results are doubtful; see the notes after them.", "structure": {"cell": {"a": 5.692, "c": 12.11}, "sites": [["La", "6c", 0, 0, 0.3726], ["Rh", "9d", 0.5, 0, 0.5], ["As", "3a", 0, 0, 0]], "relaxed_in": "r²SCAN", "starting_structure": "a calculated one from the Alexandria database"}, "values": {"sites": {"La": {"Vzz_1e21_V_per_m2": 8.43, "asymmetry": 0.0, "isotope": "139La", "quadrupole_coupling_size_MHz": 42.0, "highest_NQR_line_MHz": 8.99}, "Rh": {"Vzz_1e21_V_per_m2": 6.08, "asymmetry": 0.23}, "As": {"Vzz_1e21_V_per_m2": 4.88, "asymmetry": 0.0, "Vzz_axis": "along c", "isotope": "75As", "quadrupole_coupling_size_MHz": 36.7, "highest_NQR_line_MHz": 18.3}}}, "ground_state": {"method": "r²SCAN", "program": "dft", "energy_above_hull_meV_per_atom": 103, "magnetic_order": "none"}, "notes_on_the_results": {"notes": ["By Löwdin's projections, As's p orbital along the axis of Vzz holds 1.17 electrons, and the two across it 1.21 each on average. These counts move charge from anions to cations, so they compare only between sites with like neighbours, and to about 0.03 electron. In our tests an imbalance of under 0.2 electron followed the gradient poorly.", "At La and Rh, a coarser mesh of k-points may change the gradient by up to a quarter, or by 0.04 × 10²¹ V/m² where it is small."]}, "run_times": {"this_property": ["r²SCAN single point with electric field gradients (6 atoms, 16×16×16 k-mesh): 17 s on 16 vCPUs (AMD EPYC).", "r²SCAN single point with electric field gradients (6 atoms, 12×12×12 k-mesh): 31 s on 4 vCPUs (Intel Xeon).", "r²SCAN single point (6 atoms, 784 k-points): 22 s on 4 vCPUs (AMD EPYC).", "Together these used 8.1 vCPU-minutes."]}}